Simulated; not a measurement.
{"formula": "Al2Si2O5(OH)4", "space_group": "Cc", "property": "electric field gradients and quadrupole couplings", "method": {"name": "r²SCAN+rVV10", "program": "dft", "known_error": "In our tests on 74 crystals, 83 quadrupole couplings of various elements lay typically 10% from the measured ones, and within 25% four times in five, though small ones can be far off."}, "notes": ["The gradients are for atoms at rest. Vzz is the tensor's principal value of largest size. A coupling is the size of eQVzz/h, for the isotope's tabulated quadrupole moment Q (Stone, IAEA, INDC(NDS)-0833, 2021). A site's number counts its element's sites in the structure's order.", "Our tests had no ²H. Where water or a CH₃, NH₃ or NH₄ group turns, a measured coupling is an average, and can be far smaller.", "The remaining notes are on the crystal's structure and ground state.", "The gap in r²SCAN+rVV10 is typically 20 to 30% too narrow, by our tests."], "caution": "Some of these results are doubtful; see the notes after them.", "values": {"sites": {"Al1": {"Vzz_1e21_V_per_m2": 0.75, "asymmetry": 0.76, "Vzz_axis": "at 72° to its shortest bond (to O)", "isotope": "27Al", "quadrupole_coupling_size_MHz": 2.65, "highest_NQR_line_MHz": 0.729}, "Al2": {"Vzz_1e21_V_per_m2": 0.79, "asymmetry": 0.79, "Vzz_axis": "at 31° to its shortest bond (to O)", "isotope": "27Al", "quadrupole_coupling_size_MHz": 2.8, "highest_NQR_line_MHz": 0.767}, "H1": {"Vzz_1e21_V_per_m2": 4.14, "asymmetry": 0.04, "isotope": "2H", "quadrupole_coupling_size_MHz": 0.286, "highest_NQR_line_MHz": 0.218}, "H2": {"Vzz_1e21_V_per_m2": 4.38, "asymmetry": 0.05, "isotope": "2H", "quadrupole_coupling_size_MHz": 0.303, "highest_NQR_line_MHz": 0.231}, "H3": {"Vzz_1e21_V_per_m2": 4.12, "asymmetry": 0.06, "isotope": "2H", "quadrupole_coupling_size_MHz": 0.285, "highest_NQR_line_MHz": 0.218}, "H4": {"Vzz_1e21_V_per_m2": 4.37, "asymmetry": 0.05, "isotope": "2H", "quadrupole_coupling_size_MHz": 0.302, "highest_NQR_line_MHz": 0.23}, "Si1": {"Vzz_1e21_V_per_m2": 0.92, "asymmetry": 0.91}, "Si2": {"Vzz_1e21_V_per_m2": -1.15, "asymmetry": 0.95}, "O1": {"Vzz_1e21_V_per_m2": 12.7, "asymmetry": 0.43, "isotope": "17O", "quadrupole_coupling_size_MHz": 7.83, "highest_NQR_line_MHz": 2.27}, "O2": {"Vzz_1e21_V_per_m2": 12.0, "asymmetry": 0.56, "isotope": "17O", "quadrupole_coupling_size_MHz": 7.4, "highest_NQR_line_MHz": 2.1}, "O3": {"Vzz_1e21_V_per_m2": 5.49, "asymmetry": 0.98, "isotope": "17O", "quadrupole_coupling_size_MHz": 3.4, "highest_NQR_line_MHz": 0.902}, "O4": {"Vzz_1e21_V_per_m2": 7.41, "asymmetry": 0.69, "isotope": "17O", "quadrupole_coupling_size_MHz": 4.59, "highest_NQR_line_MHz": 1.28}, "O5": {"Vzz_1e21_V_per_m2": 12.7, "asymmetry": 0.53, "isotope": "17O", "quadrupole_coupling_size_MHz": 7.83, "highest_NQR_line_MHz": 2.24}, "O6": {"Vzz_1e21_V_per_m2": 8.4, "asymmetry": 0.14, "isotope": "17O", "quadrupole_coupling_size_MHz": 5.2, "highest_NQR_line_MHz": 1.55}, "O7": {"Vzz_1e21_V_per_m2": 5.42, "asymmetry": 0.98, "isotope": "17O", "quadrupole_coupling_size_MHz": 3.36, "highest_NQR_line_MHz": 0.891}, "O8": {"Vzz_1e21_V_per_m2": 11.9, "asymmetry": 0.62, "isotope": "17O", "quadrupole_coupling_size_MHz": 7.4, "highest_NQR_line_MHz": 2.08}, "O9": {"Vzz_1e21_V_per_m2": 7.31, "asymmetry": 0.72, "isotope": "17O", "quadrupole_coupling_size_MHz": 4.53, "highest_NQR_line_MHz": 1.25}}}, "structure": {"cell": {"a": 8.837, "b": 5.125, "c": 14.429, "beta": 98.96}, "sites": [["Al", "4a", 0, 0.0771, 0], ["Al", "4a", 0.1638, 0.4172, 0.5001], ["H", "4a", 0.0525, 0.4032, 0.1331], ["H", "4a", 0.2616, 0.0188, 0.5859], ["H", "4a", 0.3701, 0.4247, 0.1318], ["H", "4a", 0.4054, 0.1765, 0.9193], ["Si", "4a", 0.1009, 0.2414, 0.8079], ["Si", "4a", 0.2717, 0.2716, 0.3091], ["O", "4a", 0.0014, 0.2311, 0.4253], ["O", "4a", 0.0345, 0.3928, 0.0655], ["O", "4a", 0.1171, 0.2704, 0.9202], ["O", "4a", 0.1484, 0.5135, 0.7617], ["O", "4a", 0.1648, 0.1049, 0.5673], ["O", "4a", 0.21, -0.0153, 0.278], ["O", "4a", 0.3097, 0.3055, 0.4211], ["O", "4a", 0.3483, 0.4545, 0.0651], ["O", "4a", 0.4247, 0.3168, 0.261]], "relaxed_in": "r²SCAN+rVV10", "starting_structure": "a measured one from the Crystallography Open Database"}, "ground_state": {"method": "r²SCAN+rVV10", "program": "dft", "energy_above_hull_meV_per_atom": 9, "magnetic_order": "none"}, "notes_on_the_results": {"notes": ["By Löwdin's projections, Al1's p orbital along the axis of Vzz holds 0.40 electrons, and the two across it 0.40 each on average; Al2's p orbital along the axis of Vzz holds 0.40 electrons, and the two across it 0.40 each on average. These counts move charge from anions to cations, so they compare only between sites with like neighbours, and to about 0.03 electron. In our tests an imbalance of under 0.2 electron followed the gradient poorly.", "Where the asymmetry is near 1, Vzz's sign and axis say little."]}, "run_times": {"this_property": ["r²SCAN+rVV10 single point with electric field gradients (34 atoms, 120 k-points): 15 s on 16 vCPUs (AMD EPYC).", "r²SCAN+rVV10 single point (34 atoms, 120 k-points): 26 s on 16 vCPUs (AMD EPYC).", "Together these used 11 vCPU-minutes."]}}